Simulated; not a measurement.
{"formula": "KCu2CrCl8", "space_group": "P-1", "property": "electric field gradients and quadrupole couplings", "method": {"name": "r²SCAN+U+rVV10 (U = 3 eV on Cu and 1 eV on Cr)", "program": "dft", "known_error": "In our tests on 74 crystals, none a known magnet or with a U, 83 quadrupole couplings lay typically 10% from the measured ones, but small ones can be far off, and in four salts with nearly degenerate d orbitals Fe's Mössbauer splittings were mostly 1.6 to 3 times too large."}, "notes": ["The gradients are for atoms at rest. Vzz is the tensor's principal value of largest size. A coupling is the size of eQVzz/h, for the isotope's tabulated quadrupole moment Q (Stone, IAEA, INDC(NDS)-0833, 2021). A site's number counts its element's sites in the structure's order.", "The gradients are those of the magnetic state, whose order, uneven filling of the orbitals or slight distortion can give a site a gradient or an asymmetry that the structure's symmetry forbids. Where it makes a site's atoms differ, the largest is given. An NQR line leaves out the hyperfine field of that order, which would split it.", "The remaining notes are on the crystal's structure and ground state.", "In our tests on five chlorides and bromides, the gap in r²SCAN with a U was up to 1.5 eV too narrow.", "r²SCAN+U+rVV10 can choose the wrong magnetic order, or give one to a crystal that really has none."], "caution": "Some of these results are doubtful; see the notes after them.", "values": {"sites": {"K": {"Vzz_1e21_V_per_m2": -1.4, "asymmetry": 0.96, "isotope": "39K", "quadrupole_coupling_size_MHz": 2.05, "highest_NQR_line_MHz": 1.17}, "Cu": {"Vzz_1e21_V_per_m2": -15.8, "asymmetry": 0.02, "Vzz_axis": "at 82° to its shortest bond (to Cl)", "isotope": "63Cu", "quadrupole_coupling_size_MHz": 84.0, "highest_NQR_line_MHz": 42.0}, "Cr": {"Vzz_1e21_V_per_m2": -0.39, "asymmetry": 0.62, "isotope": "53Cr", "quadrupole_coupling_size_MHz": 1.4, "highest_NQR_line_MHz": 0.744}, "Cl1": {"Vzz_1e21_V_per_m2": 11.7, "asymmetry": 0.43, "isotope": "35Cl", "quadrupole_coupling_size_MHz": 23.2, "highest_NQR_line_MHz": 11.9}, "Cl2": {"Vzz_1e21_V_per_m2": -14.6, "asymmetry": 0.2, "isotope": "35Cl", "quadrupole_coupling_size_MHz": 28.8, "highest_NQR_line_MHz": 14.5}, "Cl3": {"Vzz_1e21_V_per_m2": -12.6, "asymmetry": 0.18, "isotope": "35Cl", "quadrupole_coupling_size_MHz": 24.9, "highest_NQR_line_MHz": 12.5}, "Cl4": {"Vzz_1e21_V_per_m2": -11.0, "asymmetry": 0.28, "isotope": "35Cl", "quadrupole_coupling_size_MHz": 21.8, "highest_NQR_line_MHz": 11.1}}}, "structure": {"cell": {"a": 5.87, "b": 6.396, "c": 8.234, "alpha": 71.1, "beta": 80.51, "gamma": 85.47}, "sites": [["K", "1a", 0, 0, 0], ["Cu", "2i", 0.4337, 0.4934, 0.2085], ["Cr", "1g", 0, 0.5, 0.5], ["Cl", "2i", 0.1396, 0.4947, 0.7557], ["Cl", "2i", 0.2763, 0.23, 0.4568], ["Cl", "2i", 0.2722, 0.7594, 0.3275], ["Cl", "2i", 0.4942, 0.7588, 0.9388]], "relaxed_in": "r²SCAN+U+rVV10 (U = 3 eV on Cu and 1 eV on Cr)", "starting_structure": "a calculated one from the Alexandria database"}, "ground_state": {"method": "r²SCAN+U+rVV10", "program": "dft", "energy_above_hull_meV_per_atom": 36, "magnetic_order": "antiferromagnetic"}, "notes_on_the_results": {"notes": ["By Löwdin's projections, Cu's d orbitals hold 9.42 electrons, and dxy + dx²−y² − (dxz + dyz)/2 − dz² is −0.54, with z along the axis of Vzz. These counts move charge from anions to cations, so they compare only between sites with like neighbours, and to about 0.03 electron. A positive imbalance makes Vzz more positive, but uneven p orbitals, which aren't counted, often outweigh it.", "Where the asymmetry is near 1, Vzz's sign and axis say little.", "The remaining notes are on the crystal's structure and ground state.", "The electrons with a U may settle in several states, and this is the lowest that a search found in this cell."]}, "run_times": {"this_property": ["r²SCAN+U+rVV10 single point with electric field gradients (24 atoms, 80 k-points, spin-polarised): 2.3 min on 16 vCPUs (Intel Xeon).", "r²SCAN+U+rVV10 single point (24 atoms, 80 k-points, spin-polarised): 2.7 min on 16 vCPUs (Intel Xeon).", "Together these used 80 vCPU-minutes."]}}